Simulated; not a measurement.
{"fragment": "Al(CH3)3", "formula": "AlC3H9", "covered_by": "I*, 9 in the cell, or 6.6 a nm²", "face": "γ-TiAl(110)", "about": "Part of a network of reactions for the thermal atomic layer deposition of TiAl on itself. The slab was cut from the crystal at rev-vdW-DF2's lattice (a = 2.808, c = 4.064 Å), and is 8.4 Å thick, with its lowest 57% of atoms held and Al outermost. Its indices are those of the usual four-atom cell, whose a is √2 times that one. In rev-vdW-DF2 it had the lowest surface energy, by only 1 to 3%, of 8 endings of 5 low-index faces that aren't polar, each in its smallest cell, at chemical potentials midway between those of the film's equilibria with its two neighbouring solids. In rev-vdW-DF2's tests of this slab with Cl, CO and an adatom, a finer k-mesh than the energies' moved an energy of adsorption by up to 0.02 eV (1.3%), a wider cell (where the site was the same) by 0.02 eV (1.4%), and more held layers by 0.09 eV (6.0%), where the percentages are of those energies' mean size. The film is taken to be this form of the crystal, though it may grow in another, or be amorphous. The clean slab has no moment in rev-vdW-DF2, but r²SCAN+rVV10 has a magnetic state that is 5 meV an atom lower, which isn't used.", "method": "Plane-wave PAW DFT in our DFT code. rev-vdW-DF2 made the structures and vibrations, from starts that learned potentials proposed, and r²SCAN+rVV10, optB88-vdW and RPBE are single points on those structures. optB88-vdW is close kin to rev-vdW-DF2, so their agreement shows little. RPBE has no dispersion, so it binds large fragments too weakly, to the slab and to each other. A star marks what is adsorbed. Energies are electronic, with no zero-point energy unless they say so. PET-MAD ran with D3 dispersion. The slab is Al48Ti36, with its lowest 48 atoms held, in a cell of 1.37 nm² by 30 Å, with a dipole correction. Its k-mesh is 2×2 shifted for structures and 3×3 for energies, which are extrapolated from a Gaussian smearing of 0.2 eV. Each energy had a search for lower electronic states. rev-vdW-DF2's also tested for a magnet, and the other methods have spin only where it found one. In a bond or a structure the slab's atoms are marked (s) and the layer's (l), and z is from the slab's highest atom under the layer alone. Atoms count as bonded within 1.22 times the sum of their covalent radii plus 0.1 Å, and hollows of different stacking aren't told apart. Wavenumbers are with the slab held still, so by the reduced mass the stretch of a bond to one of its atoms is too low, by up to about half where that atom is much the lighter. The layer is held still too, so the stretch of a heavy atom's bond to one of its light atoms can be several times too low. The layer's copies are spectators, and whatever the equation names is added to them. Every structure has that same count, which stay whole on the slab but are arranged anew, and its energy is taken against the layer alone, as its own search arranged it, which needn't be the lowest way. What is added can squeeze the spectators into the rest of a small cell, which can cost more than on a wide face at this coverage. Only a metal atom that is added, bare or in a complex, may bond to spectators, and not if one of its ligands is their like. Any other bond to one counts as another species, and so as another step. Whether such a layer would form, or last at a process's temperature, isn't tested here.", "the_layer_alone_in_rev-vdW-DF2": {"copies_by_their_bonds": {"I to 2 Al": 5, "I to 1 Al": 2, "I to 2 Al and 2 Ti": 1, "I to 1 Al and 2 Ti": 1}, "it_rebuilds_the_face": "It moves atoms of the slab by up to about 1.4 Å."}, "known_errors": ["Against 9 binding energies of H, O and small molecules on Ru, Rh and Ir, derived from measurements, the mean absolute error was 0.33 eV (29% of the mean size) in rev-vdW-DF2, 0.49 (43%) in r²SCAN+rVV10, 0.33 (29%) in optB88-vdW and 0.29 (25%) in RPBE. In rev-vdW-DF2, all of them were too strong. RPBE's error is mostly that of NH₃ and two alkanes, which it binds too weakly or not at all. In rev-vdW-DF2, 7 differences between them of over 0.2 eV (0.61 on average) were 25% off, and 100% had the right sign. So rev-vdW-DF2 missed our pass mark (0.2 eV and 25%, with differences under 50% off and 85% right in sign). Trends between faces are barely tested. No measured case had a halogen, a precursor or a large ligand, or was on Mo or a compound.", "In all 26 whole reactions that were checked against tabulated enthalpies (of metal halides, carbonyls and RuO₄), all four methods put the way from the gaseous precursor to the film too far uphill, by a mean 1.6 to 1.9 eV a molecule (47% to 57% of the mean size). Their spread doesn't show this error, and how it's shared among the steps is unknown.", "That check is of clean faces. Among spectators only two values were checked, water's binding among O on Ru and CO's barrier to burning among O on Rh (with 0.44 of a layer, against the measured 0.5), and the mean absolute error was 0.18 eV (20% of the mean size) in rev-vdW-DF2, 0.33 (37%) in r²SCAN+rVV10, 0.18 (21%) in optB88-vdW and 0.27 (30%) in RPBE. These are too few for a pass.", "A lower arrangement may exist. A fragment that is no step's reactant has seldom had such a start.", "Of 161 random states and tops on covered faces, a search twice as long from another seed found one lower by over 0.1 eV for 29 (18%), by 1.12 eV at most, and only a higher one for 25. It found one for 1 of the 2 that had none.", "In 14 random cases with no spin in the narrower cells, VASP's r²SCAN+rVV10 gave the saddles' heights over their two ends within 0.008 eV of this program's on average (1.0% of their mean size), and 0.04 eV at worst."], "search": "The learned potential PET-MAD relaxed 112 starts, and then 96 changes to the lowest. The starts brought the free molecule down onto the layer or into a hole in it, or took its poses from the clean face, so a lower form may lie behind a barrier. Some were set aside, as one of the slab's atoms left its site (22 starts); it broke up (3 starts); two spectators came within bonding distance (1 start). Another learned potential relaxed the lowest again. DFT relaxed 5 of the proposed structures.", "reaction": "Al(CH3)3(g) → Al(CH3)3*", "its_energy_eV": {"covered": {"rev-vdW-DF2": -0.53, "r²SCAN+rVV10": -0.56, "optB88-vdW": -0.66, "RPBE": 0.14, "range": "0.80 eV, 169% of their mean size (0.13 eV without RPBE)", "signs": "differ, but only by RPBE's"}, "clean": {"rev-vdW-DF2": -0.98, "r²SCAN+rVV10": -1.2, "optB88-vdW": -0.94, "RPBE": -0.14}}, "rise_from_the_clean_face_eV": {"rev-vdW-DF2": 0.45, "r²SCAN+rVV10": 0.64, "optB88-vdW": 0.28, "RPBE": 0.28, "range": "0.36 eV, 87% of their mean size (0.36 eV without RPBE)", "signs": "agree"}, "entrance": {"about": "A rough estimate of what it costs to get through the layer. PET-MAD pressed the molecule through the layer onto the slab and lifted it off in several ways, and DFT relaxed only the highest point of the lowest one or two, with the height of its centre held and springs that keep its bonds from stretching far, which can raise it. A point whose layer then moved by over 0.8 Å is passed over, so the easiest way in may be lower. It lay 2.6 Å from the slab. That is no saddle, it includes any rearranging of the layer, and the factor has no entropy.", "above_the_free_molecule_eV": {"r²SCAN+rVV10": 1.61, "optB88-vdW": 2.0, "RPBE": 3.6, "signs": "agree"}, "°C": [200, 300, 400], "log10_Boltzmann_factor": {"rev-vdW-DF2": [-19.2, -15.9, -13.5], "r²SCAN+rVV10": [-17.1, -14.1, -12.0], "optB88-vdW": [-21.3, -17.6, -14.9], "RPBE": [-38.4, -31.7, -27.0], "range": [21.3, 17.6, 15.0], "range_without_RPBE": [4.2, 3.5, 2.9]}}, "in_rev-vdW-DF2": {"bonded": "it lies clear of the slab; Al to a spectator's I", "bonded_on_the_clean_face": "Al to 4 Al and 1 Ti; C to 1 Al (×2)", "bonds_to_the_slab_Å": "none, and the nearest contact is 4.02 Å", "own_bonds_Å": {"Al1–C2": 1.98, "Al1–C6": 1.97, "Al1–C10": 1.98}, "bader_charge_e": -0.05, "bader_charges_e": {"Al1": 2.24, "C2": -0.71, "C6": -0.71, "C10": -0.71}, "work_function_eV": {"the_layer_alone": 4.96, "with_it": 5.19}, "wavenumbers_cm-1": "24 46 49 67 92 102 114 126 156 165 174 186 501 546 563 569 622 623 683 724 725 1167 1169 1183 1397 1399 1401 1406 1407 1412 2911 2915 2922 2971 2977 2982 2992 2999 3005", "to_the_nearest_spectators_Å": ["Al1–I(l) 3.14", "H5–I(l) 3.17", "H4–I(l) 3.35"], "structure_Å": "Al1 0.00 0.00 4.68; C2 0.06 -1.94 4.32; H3 0.06 -2.49 5.28; H4 0.98 -2.25 3.79; H5 -0.81 -2.31 3.74; C6 1.24 0.75 6.02; H7 1.38 1.83 5.93; H8 2.24 0.28 5.99; H9 0.83 0.56 7.03; C10 -1.62 1.05 4.23; H11 -2.17 1.26 5.17; H12 -2.32 0.52 3.57; H13 -1.39 2.03 3.78; I(l) 2.01 1.07 2.51; I(l) -0.62 -2.49 0.58; I(l) 3.85 -2.50 2.08"}, "notes": ["Al(CH3)3* is bound differently on the clean face (Al to 4 Al and 1 Ti; C to 1 Al (×2)), so the two faces' values are of unlike states."], "doubts": ["Some of these results are doubtful; see the notes after them."], "notes_on_the_results": {"doubts": ["Al(CH3)3*, with the layer, moves an atom of the slab by about 1.4 Å, so it doesn't simply lie on the face as that was cut.", "In rev-vdW-DF2 2 of 5 starts of Al(CH3)3* on the clean face didn't stay as they were. The lowest of those became Al(CH3)* + 2 CH3*, 0.21 eV below the given state, which may be short-lived."]}, "run_times": ["a search for a fragment's layers with the learned potential PET-MAD (98 atoms): 3,513 s on 16 vCPUs (AMD EPYC).", "anneals by molecular dynamics, and relaxations with a learned potential, and not DFT (93 atoms): 128 s on one shared H100.", "relaxations with a learned potential, and not DFT, 2 runs (93 to 106 atoms): 2 to 3 s each on one shared H100.", "rev-vdW-DF2 relaxation of a slab in our DFT code, 9 runs (93 to 106 atoms): 62 to 825 s each on 16 vCPUs (AMD EPYC, Intel Xeon).", "rev-vdW-DF2 single point on a slab in our DFT code, with a search for lower electronic states, 7 runs (93 to 106 atoms): 27 to 698 s each on 16 vCPUs (AMD EPYC, Intel Xeon).", "a search for a fragment's poses with the learned potential PET-MAD (97 atoms): 925 s on 16 vCPUs (Intel Xeon).", "a search for a fragment's poses among spectators with the learned potential PET-MAD (106 atoms): 3,265 s on 16 vCPUs (Intel Xeon).", "r²SCAN+rVV10 single point on a slab in our DFT code, with a search for lower electronic states, 4 runs (93 to 106 atoms): 178 to 241 s each on 16 vCPUs (AMD EPYC).", "optB88-vdW single point on a slab in our DFT code, with a search for lower electronic states, 4 runs (93 to 106 atoms): 44 to 81 s each on 16 vCPUs (AMD EPYC, Intel Xeon).", "RPBE single point on a slab in our DFT code, with a search for lower electronic states, 4 runs (93 to 106 atoms): 47 to 154 s each on 16 vCPUs (AMD EPYC, Intel Xeon).", "rev-vdW-DF2 force constants of an adsorbate by finite differences in our DFT code, 3 runs (106 atoms): 480 to 660 s each on 16 vCPUs (AMD EPYC, Intel Xeon).", "rev-vdW-DF2 relaxation with a molecule's height held in our DFT code, with the learned potential PET-MAD choosing the steps, 2 runs (106 atoms): 169 to 386 s each on 16 vCPUs (AMD EPYC, Intel Xeon)."]}